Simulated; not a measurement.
{"formula": "YMg2Ga3", "space_group": "P-3m1", "property": "optical response and colour of a metal", "method": {"name": "r²SCAN", "program": "dft", "known_error": "In our tests on 21 metals, its reflectance near 633 nm missed the measured one by 4 percentage points in the median, but by 19 to 28 in copper, TiN and AuAl₂, and in an earlier test by 38 in VN."}, "notes": ["The spectrum is that of independent particles, without local fields or spin–orbit coupling. The free electrons' damping isn't calculated, but taken as 0.1 eV. The transitions between bands are smeared by 0.1 eV, and their lifetimes, which would smooth peaks and dips, are left out.", "A reflectance is a flat surface's at normal incidence, and the colour is that of its mirror reflection in daylight. They and ε are means over polarisations. The film is free-standing and has that mean ε, and the sunlight is AM1.5G. The sphere is far smaller than the wavelength, and a value for a range is a mean over photon energy. The dip is the lowest clear local minimum from 390 to 750 nm, and its place is only rough.", "The lowest plasmon is taken as the first energy at which ε₁ rises through zero with an ε₂ under 2, or under 5 if that zero is sharp. The strongest peak of energy loss can lie far higher. Over 8 eV ε₁ often grazes zero, so the plasmon can be many eV wide, and another zero could have counted. Its energy hasn't been tested against measurement."], "values": {"unscreened_plasma_energy_of_free_electrons_eV": 6.57, "least_unscreened_plasma_energy_over_polarisations_eV": 6.2, "polarisation_of_plasmon_and_onset": "along c", "lowest_plasmon_eV": 13.21, "interband_onset_eV": null, "reflectance_percent": {"450 nm": 69, "550 nm": 65, "633 nm": 65, "650 nm": 65}, "permittivity_at_633_nm": {"ε1": -9.0, "ε2": 23}, "dip_in_reflectance": {"wavelength_nm": 520, "reflectance_percent": 64}, "interband_ε2": {"0.5 eV": 66, "0.75 eV": 59, "1 eV": 37, "1.25 eV": 32, "1.5 eV": 25, "2 eV": 23, "3 eV": 14, "5 eV": 4.2}, "plasmonic_quality_−ε1/ε2_at_633_nm": 0.38, "colour_CIELAB": {"L*": 84, "a*": 2, "b*": -3, "C*": 4}, "sunlight_absorbed_by_an_opaque_piece_percent": 28, "daylight_through_a_10_nm_film_percent": 18, "width_of_hyperbolic_range_eV": 0.0, "absorption_of_a_small_sphere_in_water_um2_per_um3": {"400 to 700 nm": 12, "700 to 1350 nm": 3.8}, "mean_interband_ε2_from_800_to_2500_nm": 42}, "structure": {"cell": {"a": 4.744, "c": 6.161}, "sites": [["Y", "1a", 0, 0, 0], ["Mg", "2d", "1/3", "2/3", 0.3209], ["Ga", "1b", 0, 0, 0.5], ["Ga", "2d", "1/3", "2/3", 0.8021]], "relaxed_in": "r²SCAN", "starting_structure": "a calculated one from the Alexandria database"}, "ground_state": {"method": "r²SCAN", "program": "dft", "energy_above_hull_meV_per_atom": 121, "magnetic_order": "none"}, "notes_on_the_results": {"notes": ["The free electrons' plasma energy is 6.57 eV (6.2 across c and 7.3 along c). The plasmon is given for light polarised along c, where the crystal conducts best. With the transitions between bands, the lowest plasmon lies at 13.21 eV, where that polarisation's ε₁ rises through zero and ε₂, with the free electrons' part, is 0.15.", "For light polarised along c, the ε₂ of the transitions between bands is already over 1 at 0.3 eV, the lowest energy that is looked at, so no onset is given. A clear window, in which it stays under 1 just above the plasmon, is looked for only where the plasmon lies under 5 eV.", "At 633 nm, by axis, ε is −5.4 + 25i across c and −16 + 20i along c. Depending on the polarisation, it reflects 61% across c and 72% along c, a contrast of 10 points by the unrounded values.", "The absorption of a small sphere of it in water has no strong, clear peak between 0.5 and 5 eV, but rises to 94 μm² per μm³ by 5 eV. The sphere's plasmon needs ε₁ near −3.5 and a small ε₂."]}, "run_times": {"this_property": ["r²SCAN single point with independent-particle optics (6 atoms, 486 k-points, 76 bands, k·p interpolation between the k-points): 60 s on 4 vCPUs (Intel Xeon)."]}}